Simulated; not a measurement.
{"formula": "Ca5Ga2Sb6", "space_group": "Pbam", "property": "surface energy and band edges", "of": {"face": "(1 1 0)", "termination": "Ga, with Sb at 0.32 Å beneath it as cut"}, "method": {"name": "r²SCAN+rVV10 on a slab, with HSE06 for the band edges that are marked so", "program": "dft", "known_error": "In our tests on ten faces, ionisation energies were on average 0.4 eV off in HSE06 and 0.8 in r²SCAN, and up to 1.1 and 1.7 too low (MgO), and seven faces' affinities 0.3 and 0.4 eV off on average, and up to 0.9 and 1.2; the surface energy is untested."}, "notes": ["The band edges given are the crystal's own.", "The surface stress is rough: in our test on one face of a metal, it went from 0.8 to 1.9 N/m with the mesh and the thickness.", "The cut breaks 12.2 Ca–Sb (3.14 to 3.45 Å), 2.4 Ga–Sb (2.68 Å) and 2.4 Sb–Sb (2.85 Å) bonds per nm², besides 9.8 Ca–Ga (3.52 to 3.66 Å) contacts, for the two new faces together.", "The slab is bare and stoichiometric. A learned potential (PET-OMat) chose its cut and starting positions, from which r²SCAN+rVV10 relaxed it, with its middle held. A reconstruction may have been missed.", "The remaining notes are on the crystal's structure and ground state.", "The ground state's band edges weren't searched for again with spin–orbit coupling, so its gap with that may be too wide. The ground state's two gaps alone don't show whether spin–orbit coupling has inverted the bands."], "caution": "Some of these results are doubtful; see the notes after them.", "values": {"surface_energy_J_per_m2": 0.69, "ionisation_energy_eV": 4.53, "electron_affinity_eV": 4.42, "ionisation_energy_hse06_eV": 4.63, "electron_affinity_hse06_eV": 4.26, "work_function_eV": 4.76, "gap_at_face_eV": 0.0, "tensile_surface_stress_averaged_over_directions_N_per_m": 1.4, "outer_atoms_move_out_from_slab_middle_A": {"Ga": -0.52}}, "structure": {"cell": {"a": 12.056, "b": 13.959, "c": 4.439}, "sites": [["Ca", "2a", 0, 0, 0], ["Ca", "4g", 0.0914, 0.2475, 0], ["Ca", "4g", 0.1726, 0.516, 0], ["Ga", "4h", 0.1704, 0.7113, 0.5], ["Sb", "4g", 0.1624, 0.8219, 0], ["Sb", "4h", 0.0242, 0.4002, 0.5], ["Sb", "4h", 0.1553, 0.0922, 0.5]], "relaxed_in": "r²SCAN+rVV10", "starting_structure": "a calculated one from the Materials Project", "slab": {"atoms": 78, "thickness_A": 27.4, "surface_cell": {"a": 4.44, "b": 18.44, "gamma": 90.0}}}, "ground_state": {"method": "r²SCAN+rVV10", "program": "dft", "energy_above_hull_meV_per_atom": 0, "magnetic_order": "none"}, "notes_on_the_results": {"notes": ["The face has states of its own at the Fermi level. Moments or a larger reconstruction could open a gap and lower the energy.", "In the slab's middle the Fermi level lies 0.2 eV under the crystal's gap. In a thick crystal, charge would pass between the face and the inside and bend the bands, so the ionisation energy and the affinity may be too low by about as much.", "HSE06 was run on a mesh that is coarse for a slab with no gap, so its band edges are less sure.", "The values leave out spin–orbit coupling, which takes the crystal's gap from 0.11 to 0.07 eV, and can move both band edges. If it inverts the bands, the real face may have states that cross the gap.", "The remaining notes are on the crystal's structure and ground state.", "In r²SCAN+rVV10, a gap as narrow as this crystal's is often half the real one, or less."]}, "run_times": {"this_property": ["The learned potential PET-OMat, first guess at the structure, which DFT may not use (26 atoms): 10 s on 4 vCPUs (AMD EPYC).", "The learned potential PET-OMat, screening and relaxations of candidate slabs, 4 runs (at most 128 atoms): from 95 s (1 face) to 10 min (13 faces) on 16 vCPUs (AMD EPYC), summing to 17 min.", "r²SCAN+rVV10 relaxation in a fixed cell, 12 runs (cell with vacuum): from 29 s (26 atoms, 10 k-points, 6 steps) to 3.3 min (104 atoms, 15 k-points, 5 steps) on 16 vCPUs (AMD EPYC), summing to 20 min.", "r²SCAN+rVV10 single point, 19 runs: from 16 s (26 atoms, 10 k-points, cell with vacuum) to 4.3 min (104 atoms, 35 k-points, cell with vacuum) on 16 vCPUs (AMD EPYC), summing to 27 min.", "HSE06 single point with band energies (26 atoms, 12 k-points, bands at 3 k-points): 34 s on 32 vCPUs (AMD EPYC).", "HSE06 single point with band energies, 2 runs (26 atoms, 12 k-points): 60 s (bands at 6 k-points) and 79 s (bands at 7 k-points) on 32 vCPUs (AMD EPYC).", "r²SCAN+rVV10 single point with band energies, 3 runs: from 12 s (26 atoms, 24 k-points, bands at 1 k-point) to 4.2 min (52 atoms, 52 k-points, bands at 21 k-points, cell with vacuum) on 16 vCPUs (AMD EPYC), summing to 4.6 min.", "HSE06 single point, 4 runs (cell with vacuum): from 89 s (26 atoms, 10 k-points) to 10 min (52 atoms, 10 k-points) on 16 vCPUs (AMD EPYC), summing to 21 min.", "Together these used 25 vCPU-hours.", "These runs were for 4 cuts of its faces together."]}}